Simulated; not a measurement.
{"series": "Responses to fields and strains: AlN with 6 Mg on cation sites and 6 Hf on cation sites, in a cell of 48 formula units, stress-free", "what_changes": "the dopants' arrangement", "about": "These values are gathered from the members' own records, and the series may have further members that aren't given here. A pair of members is compared in the methods that have both. The methods disagree on it if two put it in opposite orders, each by more than any stated margin, and it's otherwise too close to tell if one is within that margin. Signs are counted likewise. A percentage is null where the mean size is within the margin. Agreement between methods doesn't show that they're right.", "quantities": [{"quantity": "the wurtzite phase's static permittivity along c", "methods_and_checks": ["DFT, for one domain at 0 K, from structures that the learned potential PET-MAD proposed. Each functional has its own relaxations. Against measurements, the static permittivity of stress-free cells in r²SCAN+rVV10 had errors of −35 to +15% (9 values) in AlN and its alloys."], "members": [{"member": "in quasi-random arrangement 1", "r²SCAN+rVV10": 11.97, "r²SCAN": 11.93, "PBEsol": 12.88, "LDA": 12.7, "HSE06": 12.1}, {"member": "in quasi-random arrangement 2", "r²SCAN+rVV10": 11.22, "r²SCAN": 11.21, "PBEsol": 12.04, "LDA": 11.8, "HSE06": 11.31}, {"member": "in quasi-random arrangement 3", "r²SCAN+rVV10": 10.94, "r²SCAN": 10.94, "PBEsol": 11.74, "LDA": 11.48, "HSE06": 10.99}, {"member": "in quasi-random arrangement 4", "r²SCAN+rVV10": 10.62, "r²SCAN": 10.61, "PBEsol": 11.33, "LDA": 11.1, "HSE06": 10.64}, {"member": "filling adjacent basal planes in turn", "r²SCAN+rVV10": 9.68, "r²SCAN": 9.7, "PBEsol": 10.42, "LDA": 10.18, "HSE06": 9.62}, {"member": "confined to every second basal plane", "r²SCAN+rVV10": 10.38, "r²SCAN": 10.4, "PBEsol": 11.15, "LDA": 10.9, "HSE06": 10.4}, {"member": "filling whole columns along c", "r²SCAN+rVV10": 11.76, "r²SCAN": 11.83, "PBEsol": 12.65, "LDA": 12.31, "HSE06": 11.88}], "agreement": {"margin": 0.05, "all methods": {"on_each_member's_sign": {"agree": 7, "disagree": 0}, "on_each_pair's_order": {"agree": 21, "disagree": 0}}, "r²SCAN against r²SCAN+rVV10": {"on_each_member's_sign": {"agree": 7, "disagree": 0}, "on_each_pair's_order": {"agree": 21, "disagree": 0}, "mean_difference": 0.00714, "mean_absolute_difference_as_percent_of_the_mean_size": 0.2, "mean_absolute_difference_in_changes_between_members_as_percent_of_their_mean_size": 4.1}, "PBEsol against r²SCAN+rVV10": {"on_each_member's_sign": {"agree": 7, "disagree": 0}, "on_each_pair's_order": {"agree": 21, "disagree": 0}, "mean_difference": 0.806, "mean_absolute_difference_as_percent_of_the_mean_size": 7.4, "mean_absolute_difference_in_changes_between_members_as_percent_of_their_mean_size": 9.3}, "LDA against r²SCAN+rVV10": {"on_each_member's_sign": {"agree": 7, "disagree": 0}, "on_each_pair's_order": {"agree": 21, "disagree": 0}, "mean_difference": 0.557, "mean_absolute_difference_as_percent_of_the_mean_size": 5.1, "mean_absolute_difference_in_changes_between_members_as_percent_of_their_mean_size": 9.2}, "HSE06 against r²SCAN+rVV10": {"on_each_member's_sign": {"agree": 7, "disagree": 0}, "on_each_pair's_order": {"agree": 21, "disagree": 0}, "mean_difference": 0.0529, "mean_absolute_difference_as_percent_of_the_mean_size": 0.6, "mean_absolute_difference_in_changes_between_members_as_percent_of_their_mean_size": 8.2}}}, {"quantity": "the wurtzite phase's e33, in C/m²", "methods_and_checks": ["DFT, for one domain at 0 K, from structures that the learned potential PET-MAD proposed. Each functional has its own relaxations. Against measurements, the constants e of stress-free cells in r²SCAN+rVV10 had errors of −13 to +24% (14 values) in AlN and its alloys."], "members": [{"member": "in quasi-random arrangement 1", "r²SCAN+rVV10": 2.43, "r²SCAN": 2.34, "PBEsol": 2.54, "LDA": 2.67, "HSE06": 2.46}, {"member": "in quasi-random arrangement 2", "r²SCAN+rVV10": 2.26, "r²SCAN": 2.18, "PBEsol": 2.34, "LDA": 2.44, "HSE06": 2.3}, {"member": "in quasi-random arrangement 3", "r²SCAN+rVV10": 2.12, "r²SCAN": 2.04, "PBEsol": 2.2, "LDA": 2.3, "HSE06": 2.15}, {"member": "in quasi-random arrangement 4", "r²SCAN+rVV10": 2.0, "r²SCAN": 1.92, "PBEsol": 2.06, "LDA": 2.16, "HSE06": 2.03}, {"member": "filling adjacent basal planes in turn", "r²SCAN+rVV10": 1.32, "r²SCAN": 1.26, "PBEsol": 1.38, "LDA": 1.44, "HSE06": 1.32}, {"member": "confined to every second basal plane", "r²SCAN+rVV10": 1.76, "r²SCAN": 1.7, "PBEsol": 1.84, "LDA": 1.92, "HSE06": 1.78}, {"member": "filling whole columns along c", "r²SCAN+rVV10": 2.05, "r²SCAN": 1.99, "PBEsol": 2.14, "LDA": 2.22, "HSE06": 2.06}], "agreement": {"margin": 0.015, "all methods": {"on_each_member's_sign": {"agree": 7, "disagree": 0}, "on_each_pair's_order": {"agree": 21, "disagree": 0}}, "r²SCAN against r²SCAN+rVV10": {"on_each_member's_sign": {"agree": 7, "disagree": 0}, "on_each_pair's_order": {"agree": 21, "disagree": 0}, "mean_difference": -0.0729, "mean_absolute_difference_as_percent_of_the_mean_size": 3.7, "mean_absolute_difference_in_changes_between_members_as_percent_of_their_mean_size": 3.4}, "PBEsol against r²SCAN+rVV10": {"on_each_member's_sign": {"agree": 7, "disagree": 0}, "on_each_pair's_order": {"agree": 21, "disagree": 0}, "mean_difference": 0.08, "mean_absolute_difference_as_percent_of_the_mean_size": 4.0, "mean_absolute_difference_in_changes_between_members_as_percent_of_their_mean_size": 4.7}, "LDA against r²SCAN+rVV10": {"on_each_member's_sign": {"agree": 7, "disagree": 0}, "on_each_pair's_order": {"agree": 21, "disagree": 0}, "mean_difference": 0.173, "mean_absolute_difference_as_percent_of_the_mean_size": 8.7, "mean_absolute_difference_in_changes_between_members_as_percent_of_their_mean_size": 9.4}, "HSE06 against r²SCAN+rVV10": {"on_each_member's_sign": {"agree": 7, "disagree": 0}, "on_each_pair's_order": {"agree": 21, "disagree": 0}, "mean_difference": 0.0229, "mean_absolute_difference_as_percent_of_the_mean_size": 1.1, "mean_absolute_difference_in_changes_between_members_as_percent_of_their_mean_size": 3.8}}}, {"quantity": "the wurtzite phase's d33 with its plane clamped, in pm/V", "methods_and_checks": ["DFT, for one domain at 0 K, from structures that the learned potential PET-MAD proposed. Each functional has its own relaxations. Against measurements, the constants d of stress-free cells in r²SCAN+rVV10 had errors of −22 to +28% (9 values) in AlN and its alloys."], "members": [{"member": "in quasi-random arrangement 1", "r²SCAN+rVV10": 9.89, "r²SCAN": 9.45, "PBEsol": 11.42, "LDA": 11.61, "HSE06": 10.2}, {"member": "in quasi-random arrangement 2", "r²SCAN+rVV10": 8.74, "r²SCAN": 8.4, "PBEsol": 9.98, "LDA": 10.04, "HSE06": 9.08}, {"member": "in quasi-random arrangement 3", "r²SCAN+rVV10": 8.0, "r²SCAN": 7.68, "PBEsol": 9.13, "LDA": 9.18, "HSE06": 8.26}, {"member": "in quasi-random arrangement 4", "r²SCAN+rVV10": 7.41, "r²SCAN": 7.08, "PBEsol": 8.33, "LDA": 8.44, "HSE06": 7.66}, {"member": "filling adjacent basal planes in turn", "r²SCAN+rVV10": 4.1, "r²SCAN": 3.95, "PBEsol": 4.67, "LDA": 4.65, "HSE06": 4.17}, {"member": "confined to every second basal plane", "r²SCAN+rVV10": 6.07, "r²SCAN": 5.87, "PBEsol": 6.95, "LDA": 6.95, "HSE06": 6.24}, {"member": "filling whole columns along c", "r²SCAN+rVV10": 7.08, "r²SCAN": 6.87, "PBEsol": 8.14, "LDA": 8.07, "HSE06": 7.23}], "agreement": {"margin": 0.05, "all methods": {"on_each_member's_sign": {"agree": 7, "disagree": 0}, "on_each_pair's_order": {"agree": 21, "disagree": 0}}, "r²SCAN against r²SCAN+rVV10": {"on_each_member's_sign": {"agree": 7, "disagree": 0}, "on_each_pair's_order": {"agree": 21, "disagree": 0}, "mean_difference": -0.284, "mean_absolute_difference_as_percent_of_the_mean_size": 3.9, "mean_absolute_difference_in_changes_between_members_as_percent_of_their_mean_size": 5.4}, "PBEsol against r²SCAN+rVV10": {"on_each_member's_sign": {"agree": 7, "disagree": 0}, "on_each_pair's_order": {"agree": 21, "disagree": 0}, "mean_difference": 1.05, "mean_absolute_difference_as_percent_of_the_mean_size": 14.3, "mean_absolute_difference_in_changes_between_members_as_percent_of_their_mean_size": 16.1}, "LDA against r²SCAN+rVV10": {"on_each_member's_sign": {"agree": 7, "disagree": 0}, "on_each_pair's_order": {"agree": 21, "disagree": 0}, "mean_difference": 1.09, "mean_absolute_difference_as_percent_of_the_mean_size": 14.9, "mean_absolute_difference_in_changes_between_members_as_percent_of_their_mean_size": 19.2}, "HSE06 against r²SCAN+rVV10": {"on_each_member's_sign": {"agree": 7, "disagree": 0}, "on_each_pair's_order": {"agree": 21, "disagree": 0}, "mean_difference": 0.221, "mean_absolute_difference_as_percent_of_the_mean_size": 3.0, "mean_absolute_difference_in_changes_between_members_as_percent_of_their_mean_size": 5.2}}}, {"quantity": "the wurtzite phase's thickness coupling kt², in %", "methods_and_checks": ["DFT, for one domain at 0 K, from structures that the learned potential PET-MAD proposed. Each functional has its own relaxations. Against measurements, the coupling of stress-free cells in r²SCAN+rVV10 had errors of −4 to +94% (7 values) in AlN and its alloys."], "members": [{"member": "in quasi-random arrangement 1", "r²SCAN+rVV10": 18.5, "r²SCAN": 17.3, "PBEsol": 20.2, "LDA": 21.6, "HSE06": 19.0}, {"member": "in quasi-random arrangement 2", "r²SCAN+rVV10": 16.6, "r²SCAN": 15.6, "PBEsol": 18.0, "LDA": 19.0, "HSE06": 17.3}, {"member": "in quasi-random arrangement 3", "r²SCAN+rVV10": 14.9, "r²SCAN": 13.9, "PBEsol": 16.2, "LDA": 17.2, "HSE06": 15.4}, {"member": "in quasi-random arrangement 4", "r²SCAN+rVV10": 13.6, "r²SCAN": 12.7, "PBEsol": 14.6, "LDA": 15.6, "HSE06": 14.2}, {"member": "filling adjacent basal planes in turn", "r²SCAN+rVV10": 5.9, "r²SCAN": 5.5, "PBEsol": 6.5, "LDA": 6.9, "HSE06": 6.1}, {"member": "confined to every second basal plane", "r²SCAN+rVV10": 10.4, "r²SCAN": 9.8, "PBEsol": 11.4, "LDA": 12.1, "HSE06": 10.8}, {"member": "filling whole columns along c", "r²SCAN+rVV10": 12.2, "r²SCAN": 11.5, "PBEsol": 13.5, "LDA": 14.1, "HSE06": 12.4}], "agreement": {"margin": 0.15, "all methods": {"on_each_member's_sign": {"agree": 7, "disagree": 0}, "on_each_pair's_order": {"agree": 21, "disagree": 0}}, "r²SCAN against r²SCAN+rVV10": {"on_each_member's_sign": {"agree": 7, "disagree": 0}, "on_each_pair's_order": {"agree": 21, "disagree": 0}, "mean_difference": -0.829, "mean_absolute_difference_as_percent_of_the_mean_size": 6.3, "mean_absolute_difference_in_changes_between_members_as_percent_of_their_mean_size": 6.6}, "PBEsol against r²SCAN+rVV10": {"on_each_member's_sign": {"agree": 7, "disagree": 0}, "on_each_pair's_order": {"agree": 21, "disagree": 0}, "mean_difference": 1.19, "mean_absolute_difference_as_percent_of_the_mean_size": 9.0, "mean_absolute_difference_in_changes_between_members_as_percent_of_their_mean_size": 8.3}, "LDA against r²SCAN+rVV10": {"on_each_member's_sign": {"agree": 7, "disagree": 0}, "on_each_pair's_order": {"agree": 21, "disagree": 0}, "mean_difference": 2.06, "mean_absolute_difference_as_percent_of_the_mean_size": 15.6, "mean_absolute_difference_in_changes_between_members_as_percent_of_their_mean_size": 15.3}, "HSE06 against r²SCAN+rVV10": {"on_each_member's_sign": {"agree": 7, "disagree": 0}, "on_each_pair's_order": {"agree": 21, "disagree": 0}, "mean_difference": 0.443, "mean_absolute_difference_as_percent_of_the_mean_size": 3.4, "mean_absolute_difference_in_changes_between_members_as_percent_of_their_mean_size": 4.5}}}, {"quantity": "the wurtzite phase's C33, in GPa", "methods_and_checks": ["DFT, for one domain at 0 K, from structures that the learned potential PET-MAD proposed. Each functional has its own relaxations. Against measurements, the stiffness of stress-free cells in r²SCAN+rVV10 had errors of −16 to +14% (19 values) in AlN and its alloys."], "members": [{"member": "in quasi-random arrangement 1", "r²SCAN+rVV10": 246.0, "r²SCAN": 248.0, "PBEsol": 222.0, "LDA": 230.0, "HSE06": 242.0}, {"member": "in quasi-random arrangement 2", "r²SCAN+rVV10": 258.0, "r²SCAN": 260.0, "PBEsol": 235.0, "LDA": 243.0, "HSE06": 254.0}, {"member": "in quasi-random arrangement 3", "r²SCAN+rVV10": 265.0, "r²SCAN": 266.0, "PBEsol": 241.0, "LDA": 250.0, "HSE06": 261.0}, {"member": "in quasi-random arrangement 4", "r²SCAN+rVV10": 270.0, "r²SCAN": 272.0, "PBEsol": 247.0, "LDA": 256.0, "HSE06": 266.0}, {"member": "filling adjacent basal planes in turn", "r²SCAN+rVV10": 321.0, "r²SCAN": 320.0, "PBEsol": 295.0, "LDA": 309.0, "HSE06": 317.0}, {"member": "confined to every second basal plane", "r²SCAN+rVV10": 289.0, "r²SCAN": 289.0, "PBEsol": 264.0, "LDA": 276.0, "HSE06": 285.0}, {"member": "filling whole columns along c", "r²SCAN+rVV10": 289.0, "r²SCAN": 289.0, "PBEsol": 263.0, "LDA": 275.0, "HSE06": 285.0}], "agreement": {"margin": 1.5, "all methods": {"on_each_member's_sign": {"agree": 7, "disagree": 0}, "on_each_pair's_order": {"agree": 20, "disagree": 0, "too_close_to_tell": 1}}, "r²SCAN against r²SCAN+rVV10": {"on_each_member's_sign": {"agree": 7, "disagree": 0}, "on_each_pair's_order": {"agree": 20, "disagree": 0, "too_close_to_tell": 1}, "mean_difference": 0.857, "mean_absolute_difference_as_percent_of_the_mean_size": 0.4, "mean_absolute_difference_in_changes_between_members_as_percent_of_their_mean_size": 4.8}, "PBEsol against r²SCAN+rVV10": {"on_each_member's_sign": {"agree": 7, "disagree": 0}, "on_each_pair's_order": {"agree": 20, "disagree": 0, "too_close_to_tell": 1}, "mean_difference": -24.4, "mean_absolute_difference_as_percent_of_the_mean_size": 8.8, "mean_absolute_difference_in_changes_between_members_as_percent_of_their_mean_size": 5.1}, "LDA against r²SCAN+rVV10": {"on_each_member's_sign": {"agree": 7, "disagree": 0}, "on_each_pair's_order": {"agree": 20, "disagree": 0, "too_close_to_tell": 1}, "mean_difference": -14.1, "mean_absolute_difference_as_percent_of_the_mean_size": 5.1, "mean_absolute_difference_in_changes_between_members_as_percent_of_their_mean_size": 5.5}, "HSE06 against r²SCAN+rVV10": {"on_each_member's_sign": {"agree": 7, "disagree": 0}, "on_each_pair's_order": {"agree": 20, "disagree": 0, "too_close_to_tell": 1}, "mean_difference": -4.0, "mean_absolute_difference_as_percent_of_the_mean_size": 1.4, "mean_absolute_difference_in_changes_between_members_as_percent_of_their_mean_size": 0.0}}}]}